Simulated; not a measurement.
{"material": "amorphous Ge₂₄Si₁₆Sb₁₅Te₄₅", "nominal_atomic_percent": {"Ge": 24.0, "Sb": 15.0, "Si": 16.0, "Te": 45.0}, "how_its_cells_were_made": "A learned potential (a NEP) cooled 6 melts of about 100 atoms (starting temperature 1200 K) at 0.7 K/ps, under 0.3 GPa, and another, PET-MAD, annealed them. VASP, in r²SCAN+rVV10 without spin, then relaxed each glass's atoms and volume at 0 K. The melts were cooled under a load, which was chosen to bring six trial glasses near their measured densities. So fast a quench leaves more disorder than a real glass has, and the composition may really crystallise or unmix.", "cells": 6, "density": {"method": "The volume that VASP's r²SCAN+rVV10 gave after the learned potential's quench.", "known_error": "It was about 4% under the measured density in 32 chalcogenide glasses and films.", "g_per_cm3": 5.11}, "thermal_conductivity": {"method": "Calculated by the harmonic theory of Allen and Feldman, in r²SCAN+rVV10 without spin, by our plane-wave PAW DFT code. That relaxed each cell's atoms again at its volume, to 0.003 eV/Å, and found its force constants by perturbation theory, at 300 eV and Γ. They were interpolated to 4×4×4 wavevectors, with the long-ranged forces of the Born charges. Those forces are left out in cells 1, 3 and 5, where the filled and empty levels at that k-point, which may be a defect's, lie within 0.5 eV, and the levels there are smeared by 0.05 eV. A mode's diffusivity sums its couplings to the others by the heat flux, and we gave that sum's delta function a Gaussian's standard deviation of 0.34 to 0.36 meV, which is four spacings of the lower half of the modes. The modes have Bose–Einstein statistics, and the structure is frozen at every temperature. Anharmonicity, the long free paths of sound waves, any electrons' heat and a film's interfaces are left out.", "known_error": "It usually reads low, and it failed its check on changes. For about 35 chalcogenide glasses and films at room temperature, it gave a median of about 0.75 of the measured value, and 0.6 to 1.15 for eight in ten. Most bulk selenides read about 0.7, as did Ge₂Sb₂Te₅, the best-measured film, while one laboratory's films and two Te-rich glasses mostly read high. It followed the changes among bulk Ge–Ga–Se glasses, but among like tellurides it did worse than assuming none. Other temperatures are unchecked, and many such glasses soften or crystallise below 600 K.", "numerical_tests": "In tests on about ten chalcogenide cells, another k-point moved the value at 300 K by up to 4%, and the recommended 500 eV by about 1% at most. Leaving out the Born charges' forces lowered it by 2 to 6%. VASP's force constants, with our own sum, gave 7% more in one cell. Twice the atoms moved GeSe₂'s by −1 ± 3%.", "at_300_k_w_per_m_k": 0.145, "its_standard_error_over_the_cells": 0.003, "by_cell_at_300_k_w_per_m_k": {"1": 0.143, "2": 0.14, "3": 0.133, "4": 0.15, "5": 0.158, "6": 0.145}, "thermal_diffusivity_at_300_k_mm2_per_s": 0.117, "by_temperature_w_per_m_k": {"100 K": 0.135, "150 K": 0.141, "200 K": 0.143, "250 K": 0.144, "300 K": 0.145, "400 K": 0.146, "500 K": 0.146, "600 K": 0.146}}, "minimum_thermal_conductivity": {"method": "Cahill and Pohl's formula, for comparison, with the speeds of sound from Voigt's averages of VASP's r²SCAN+rVV10 elastic constants. For those a learned potential proposed how the ions follow a strain.", "known_error": "It reads high. For about 35 chalcogenides, the value at 300 K was a median 1.3 times the measured one, and 1.1 to 2.1 for eight in ten. Such cells' Young's moduli average about 14% under the measured ones, so the speeds are probably a little low.", "longitudinal_and_transverse_speeds_km_per_s": [2.66, 1.47], "at_300_k_w_per_m_k": 0.31, "at_high_temperature_w_per_m_k": 0.31}, "thermodynamics": {"method": "Our harmonic sums over the same r²SCAN+rVV10 modes of our DFT code, at constant volume.", "known_error": "They weren't checked against measurements. They leave out anharmonicity, expansion, the glass transition and the configurational entropy.", "heat_capacity_j_per_g_k": {"100 K": 0.182, "150 K": 0.212, "200 K": 0.227, "250 K": 0.236, "300 K": 0.241, "400 K": 0.247, "500 K": 0.25, "600 K": 0.252}, "vibrational_entropy_at_300_k_j_per_k_and_mole_of_atoms": 42.4, "zero_point_energy_mev_per_atom": 26.5}, "vibrations": {"method": "Our sums over the same harmonic r²SCAN+rVV10 modes and Allen–Feldman diffusivities of our DFT code, with the cells pooled. A participation ratio is 1 where all atoms share a mode's energy equally.", "known_error": "They weren't checked against measurements. In four cells of various glasses, VASP's wavenumbers agreed within about 5 cm⁻¹ (root mean square). So small a cell describes the lowest band poorly, and overstates a localised mode's participation ratio.", "columns": ["per cent of the modes", "their mean diffusivity in mm²/s", "per cent of the conductivity at 300 K", "their mean participation ratio at Γ", "per cent of the infrared intensity at Γ, by the Born charges of cells 2, 4 and 6"], "by_wavenumber_per_cm": {"0 to 50": [17.5, 0.306, 48.2, 0.37, 5.2], "50 to 100": [30.7, 0.152, 41.9, 0.4, 15.1], "100 to 150": [14.5, 0.046, 5.8, 0.19, 23.1], "150 to 200": [13.9, 0.022, 2.7, 0.12, 17.5], "200 to 250": [7.7, 0.012, 0.7, 0.07, 7.6], "250 to 300": [3.1, 0.005, 0.1, 0.06, 4.1], "300 to 350": [4.7, 0.01, 0.3, 0.04, 13.5], "350 to 400": [5.4, 0.008, 0.3, 0.03, 11.6], "400 to 450": [1.3, 0.0, 0.0, 0.03, 1.6], "450 to 500": [1.1, 0.0, 0.0, 0.03, 0.7], "500 to 550": [0.1, 0.0, 0.0, 0.03, 0.0]}}, "dielectric_response": {"method": "Perturbation theory in r²SCAN+rVV10 by our DFT code, on one shifted k-point, with the ions' part from the harmonic modes at Γ. One soft mode can dominate that part in a cell, so these are medians over cells 2, 4 and 6.", "known_error": "These weren't checked against measurements, and defect levels in a quenched cell's gap can inflate them. In 99 chalcogenide cells the electronic constant was a median 6% above that of a method in VASP, and the static one 9%. In cells 2, 4 and 6, the program warned that the k-points may be too few for this response.", "electronic_dielectric_constant": 15.2, "static_dielectric_constant": 21.9, "mean_born_charges_e": {"Ge": 1.41, "Sb": 1.35, "Si": 1.09, "Te": -1.63}}, "run_times": ["r²SCAN+rVV10 relaxation, perturbation theory and Allen–Feldman sums in our DFT code, 3 runs (98 atoms): 759 to 890 s each on 16 vCPUs (AMD EPYC).", "r²SCAN+rVV10 relaxation, perturbation theory with a field and Allen–Feldman sums in our DFT code, 3 runs (102 atoms): 1,046 to 2,315 s each on 16 vCPUs (AMD EPYC)."]}